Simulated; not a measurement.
{"formula": "Dy3AgGeS7", "space_group": "P6_3", "property": "point defect", "of": {"defect": "Ge on Dy's site"}, "method": {"name": "HSE06 supercell at one k-point, with the atoms held where r²SCAN left them after a search in PBEsol, and corrected for its size", "program": "VASP 6.6.1, with our DFT code for the band gap and the permittivities, and pydefect 0.10.1 for the correction", "known_error": "This sort of defect wasn't checked systematically, but donors' levels deeper than 0.1 eV were 0.3 eV from measured ones on average, and anion vacancies' 0.5 eV; it binds localised holes less deeply than our study in r²SCAN, by up to 2 eV in the widest gaps."}, "notes": ["Charges from +1 to −1 were calculated, in a supercell of 48 atoms whose images lie 10.0 Å apart. There, at one mean-value k-point, away from Γ, VASP relaxed eleven defect structures with PBEsol, and then, with r²SCAN, the best at each charge that the defect held. A relaxation stops, often at its first step in the second functional, once it is predicted to gain under 4 meV more in the first or 8 meV in the second, and that gain is counted. One that runs out of steps may have up to 50 meV left. The size correction (after Kumagai and Oba) uses a static permittivity of 15.8 to 16.3 by axis.", "Only the nearest neighbours are listed, so longer bonds may be left out.", "The remaining notes are on the crystal's structure and ground state.", "Dy is calculated as trivalent, with its 4f electrons held in the core, so their moment and levels are left out. Its PAW file is pslibrary's, regenerated with an added f projector that was set by agreement with VASP.", "r²SCAN puts Cu's and Ag's filled d levels too high, so such a compound's gap is typically 0.6 to 1.1 eV too narrow, and can close."], "caution": "Some of these results are doubtful; see the notes after them.", "structure": {"cell": {"a": 9.981, "c": 5.774}, "sites": [["Ag", "2a", 0, 0, 0], ["Dy", "6c", 0.1332, 0.361, 0.3978], ["Ge", "2b", "1/3", "2/3", 0.813], ["S", "2b", "1/3", "2/3", 0.1919], ["S", "6c", 0.107, 0.275, 0.9366], ["S", "6c", 0.1016, 0.5807, 0.6514]], "relaxed_in": "r²SCAN", "starting_structure": "a guess, made by putting other elements into another crystal's structure, and relaxing or resizing it with learned potentials"}, "values": {"host_band_gap_eV": 2.92, "stable_charges": [0, -1], "further_charges_may_be_stable": true, "transition_levels": [{"charges": "0/-1", "above_valence_band_eV": 0.58, "below_conduction_band_eV": 2.34}]}, "ground_state": {"method": "r²SCAN", "program": "our DFT code", "energy_above_hull_meV_per_atom": 10, "magnetic_order_without_4f_moments": "none"}, "notes_on_the_results": {"notes": ["VASP then ran HSE06 on three of the defect's structures and on the perfect cell, with the atoms held. Those are the states that were stable in r²SCAN or might become so, and the hybrid hasn't tested any other charge. The valence-band top is the perfect cell's highest level, moved by r²SCAN's step from its k-point to the true top, and the gap of 2.9 eV is HSE06's by our DFT code. The 4f electrons of Dy are held in the core, so any band edge, level or trapping that they would bring is left out.", "As the Fermi level rises through the gap, the defect's charge goes from 0 to −1. (0/−1) lies 0.58 eV above the valence-band top and 2.34 eV below the conduction-band bottom. No positive state was found to be stable in the gap (but no starting structure put a second hole into the first one's distortion).", "Counting from the valence-band top, the study from r²SCAN's energies, in the same gap, has (0/−1) at 0.69 eV. That study's energy at a charge of 0 isn't plain r²SCAN's, whose self-interaction tends to spread a carrier. The trapped hole's energy is taken from its orbital, as calculated in the same structure without that carrier.", "At a charge of 0, with one unpaired electron and 66% of the atoms' spin on one Ag, four S and one Ge, it has 4 S at 2.52 to 2.66 Å and 1 Ag at 3.11 Å, where Dy had 8 S at 2.77 to 3.20 Å and 1 Ag at 3.21 Å (of which 4 S are now 3.13 to 3.78 Å away), and lies 0.6 Å off the site. At a charge of −1, it has 6 S at 2.61 to 3.15 Å and 1 Ag at 3.40 Å, where Dy had 8 S at 2.77 to 3.20 Å and 1 Ag at 3.21 Å (of which 2 S are now 3.59 to 3.75 Å away), and lies 0.6 Å off the site.", "With self-interaction taken out, the study in r²SCAN traps a hole 0.69 eV from the valence-band top, at a charge of 0. Methods can differ by half an eV or more on such a carrier, even on one structure.", "HSE06 often makes so wide a gap too narrow, by a few tenths of an eV or, in the widest, by over 2 eV, so levels may lie further from one edge or both than is given, and one just inside the true gap may be missed."]}, "run_times": {"this_property": ["Our DFT code, r²SCAN single point (24 atoms, 36 k-points): 14 s on 4 vCPUs (AMD EPYC).", "Our DFT code, HSE06 single point with band energies (24 atoms, 36 k-points, bands at 4 k-points): 11 min on 16 vCPUs (Intel Xeon).", "Our DFT code, r²SCAN single point with band energies (24 atoms, 45 k-points, bands at 4 k-points): 22 s on 4 vCPUs (AMD EPYC).", "Our DFT code, r²SCAN DFPT Γ-point phonons, permittivity and Born charges with their ground state (24 atoms, 45 k-points, 288-point k-mesh for the field's response in a reduced basis): 26 min on 16 vCPUs (Intel Xeon).", "pydefect, finite-size charge corrections, 18 runs: 2 to 3 s each on 4 vCPUs (AMD EPYC), summing to 44 s.", "Its runs, timed or not, include those on the perfect crystal, and the semilocal search for the defect's structures."]}}